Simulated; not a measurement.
{"formula": "FeNbTe2", "space_group": "Pmna", "property": "phonon-limited electrical resistivity", "method": {"name": "An attempt at harmonic phonons and their coupling to each spin's electrons by linear response in PBEsol, without spin–orbit coupling", "program": "dft", "known_error": "It leaves out magnons and disorder of the spins, and in our tests it gave 0.24 to 0.79 times the measured resistivities of seven magnets that are ordered at 300 K, and Fe's current a polarisation of 21%, against 77% measured in a film (arXiv:2412.20531)."}, "notes": ["The second relaxation and the linear response have no dispersion forces.", "It's in PBEsol since we don't run r²SCAN's linear response on magnets.", "The remaining notes are on the crystal's structure and ground state.", "A measured crystal that otherwise matches it is reported with a distortion to a lower symmetry, which the calculated one lacks.", "r²SCAN+rVV10 can give a metal moments that are too large, or that the real one lacks, and can choose the wrong order.", "r²SCAN puts the magnetic metals Cr, Fe and Co too low in energy beside many of their compounds, so this crystal's energy above the hull may be too high."], "caution": "The crystal's structure or ground state is in some doubt; see the notes after the results.", "values": {"resistivity_300K_microohm_cm": null}, "structure": {"cell": {"a": 8.044, "b": 7.4, "c": 6.338}, "sites": [["Fe", "4h", 0, 0.1149, 0.1346], ["Nb", "4e", 0.2968, 0, 0], ["Te", "4g", 0.25, 0.3163, 0.25], ["Te", "4h", 0, 0.2262, 0.7428]], "relaxed_in": "r²SCAN+rVV10", "starting_structure": "a calculated one from the Materials Project"}, "ground_state": {"method": "r²SCAN+rVV10", "program": "dft", "energy_above_hull_meV_per_atom": 63, "magnetic_order": "ferrimagnetic", "kind_of_order_is_decided_in_this_method": false}, "notes_on_the_results": {"notes": ["No value is given. In PBEsol it has an imaginary harmonic phonon, of 5.0i meV at Γ. In this magnetic order the crystal may distort, or be held by its atoms' own motion, or the functional may be wrong. In that phonon, Te has 66% of the atoms' mean square displacement and Nb 34%. That displacement is 64% along a, 19% along b and 17% along c. Of the mean square motion between Te and its nearest neighbours (Fe and Nb), nearly all is across the bonds. The run stops at the first phonon past about 2.5i meV, so any that it hadn't reached may be more strongly imaginary. For the linear response, the crystal was first relaxed again in PBEsol, where its volume is 5.5% smaller. The moments within its atoms' spheres are 38% below the ground state's, and its net moment is 1.65 μB per formula unit, against the ground state's 2.07.", "The remaining notes are on the crystal's structure and ground state.", "Another structure of this formula, a measured one (COD 7132970) in space group P2_1/c, lies 13 meV per atom below the crystal.", "The magnetic order is undecided, since the lowest states are too close to rank with confidence."]}, "run_times": {"this_property": ["PBEsol single point (16 atoms, 36 k-points, spin-polarised): 19 s on 4 vCPUs (AMD EPYC).", "PBEsol relaxation, 2 runs (16 atoms, spin-polarised): 32 s (120 k-points, 7 steps) and 39 s (240 k-points, 5 steps) on 16 vCPUs (AMD EPYC).", "PBEsol DFPT electron–phonon coupling with its ground state and Boltzmann resistivity, stopped early after an imaginary phonon (16 atoms, 108 k-points, 4-point q-mesh, spin-polarised): 7.3 min on 60 vCPUs (Intel Xeon).", "Together these used 7.6 vCPU-hours."]}}